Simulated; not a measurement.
{"formula": "TaNiIr", "space_group": "C2/m", "property": "relaxed structure and formation energy", "method": {"name": "r²SCAN", "program": "dft", "known_error": "On alloys and other crystals with few anions or none in our tests, it missed measured formation enthalpies by 0.05 eV per atom and volumes by 1.5% on average. Its competing phases and elements may have used any of our builds. Put on one zero, their energies agreed within 0.13 meV per atom in nine of ten, but about one magnetic run in fifty ended in another state."}, "notes": ["A learned potential took the relaxation's first steps, and DFT finished it. No distortion of lower symmetry was looked for, except any that an order of spins or orbitals brings, so the crystal may be unstable against one.", "The values with spin–orbit coupling rest on a further run, with no atom moved. All the others leave it out.", "The hull is built from a list of measured and predicted phases of these elements, in the same method. Most of those were relaxed by a learned potential and then loosely by DFT, which in a few left the potential's cell as it was.", "In our tests the cohesive energies of 22 transition metals missed by 0.4 eV per atom on average, and a compound carries its elements' errors in proportion.", "The states at the Fermi level are averaged over about 0.1 eV.", "A label such as Ni1 counts that element's sites, in the structure's order.", "The formation energy is relative to bcc Ta, ferromagnetic fcc Ni and fcc Ir.", "Our list of phases has no other structure of this formula, so none was compared."], "values": {"formation_energy_eV_per_atom": -0.507, "energy_above_hull_meV_per_atom": 41, "cohesive_energy_eV_per_atom": 7.08, "band_gap_eV": 0.0, "states_at_fermi_level_per_eV_per_atom": 0.54, "unenhanced_sommerfeld_coefficient_mJ_per_K2_per_mol_of_atoms": 1.27, "density_g_per_cm3": 16.73, "volume_Å3_per_atom": 14.28, "magnetic_order": "none", "formation_energy_with_spin_orbit_eV_per_atom": -0.517, "band_gap_with_spin_orbit_eV": 0.0, "states_at_fermi_level_with_spin_orbit_per_eV_per_atom": 0.52, "dimensions_of_bonding": 3, "is_polar": false, "nearest_neighbours_Å": {"Ta–Ir": 2.62, "Ta–Ni": 2.65}, "neighbours": {"Ta": "5 Ir (1 at 2.62, 3 at 2.65 and 1 at 2.72 Å), 5 Ni (2 at 2.65, 2 at 2.66 and 1 at 2.91 Å) and 2 Ta at 3.07 Å [cuboctahedron]", "Ni1": "6 Ta (4 at 2.66 and 2 at 2.91 Å), 2 Ni at 2.68 Å and 4 Ir at 2.74 Å [cuboctahedron]", "Ni2": "4 Ta at 2.65 Å, 2 Ni at 2.68 Å and 6 Ir (2 at 2.68 and 4 at 2.79 Å) [cuboctahedron]", "Ir": "5 Ta (1 at 2.62, 3 at 2.65 and 1 at 2.72 Å), 5 Ni (1 at 2.68, 2 at 2.74 and 2 at 2.79 Å) and 2 Ir at 2.87 Å [cuboctahedron]"}, "lowest_mixture_of_other_formulas": [{"formula": "TaNi2Ir", "space_group": "Cmcm", "share_of_atoms": 0.667, "formation_energy_eV_per_atom": -0.496, "structure_is_from": "OQMD"}, {"formula": "TaIr", "space_group": "Cmcm", "share_of_atoms": 0.333, "formation_energy_eV_per_atom": -0.652, "structure_is_by_analogy": true}], "energy_above_that_mixture_meV_per_atom": 41}, "structure": {"cell": {"a": 8.457, "b": 3.918, "c": 5.351, "beta": 104.81}, "sites": [["Ta", "4i", 0.3547, 0, 0.1937], ["Ni", "2a", 0, 0, 0], ["Ni", "2c", 0, 0, 0.5], ["Ir", "4i", 0.3255, 0, 0.6888]], "relaxed_in": "r²SCAN", "before_relaxation": {"source": "a calculated one from the Alexandria database", "space_group": "C2/m", "cell": {"a": 8.536, "b": 3.95, "c": 5.393, "beta": 105.04}, "sites": [["Ta", "4i", 0.3546, 0, 0.1932], ["Ni", "2a", 0, 0, 0], ["Ni", "2c", 0, 0, 0.5], ["Ir", "4i", 0.3255, 0, 0.6888]]}}, "notes_on_the_results": {"notes": ["The TaIr in the mixture lies 11 meV per atom below a measured form, which is in space group Pmma (COD 1523600).", "No lower state came from starting with parallel or opposed spins. The first, coarse run had moments, which died in the relaxation."]}, "run_times": {"relaxation_and_ground_state": ["The learned potential PET-OMat, first guess at the structure, which DFT may not use (6 atoms): 10 s on 4 vCPUs (AMD EPYC).", "r²SCAN single point, 8 runs (6 atoms): from 10 s (450 k-points, light settings) to 42 s (450 k-points, spin-polarised, light settings) on 4 vCPUs (Intel Xeon), summing to 3.5 min.", "r²SCAN single point, 4 runs (12 atoms, 200 k-points, spin-polarised, light settings): 18 to 40 s each on 16 vCPUs (Intel Xeon), summing to 1.7 min.", "r²SCAN relaxation, 2 runs (6 atoms, 480 k-points, spin-polarised, 6 steps): 11 to 20 s each on 16 vCPUs (Intel Xeon).", "r²SCAN single point with band energies (6 atoms, 540 k-points, bands at 614 k-points): 7 s on 16 vCPUs (AMD EPYC).", "r²SCAN single point with density of states (6 atoms, 240 k-points, 1,920-point k-mesh for the density of states): 11 s on 16 vCPUs (Intel Xeon).", "r²SCAN+SOC single point with density of states (6 atoms, 240 k-points, 1,920-point k-mesh for the density of states): 30 s on 16 vCPUs (Intel Xeon).", "Together these used 63 vCPU-minutes."]}}